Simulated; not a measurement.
{"formula": "Sn6P2Se3S", "space_group": "C2/m", "property": "band gap", "method": {"name": "HSE06, without phonons or spin–orbit coupling, but for the values that name the coupling", "program": "dft", "known_error": "In our tests HSE06 closed several narrow gaps, of up to 0.3 eV, and an optical one of 0.75 eV. A zero can also be false where the real crystal has a lower symmetry."}, "notes": ["The calculation keeps the crystal's symmetry, so it could miss a gap that needs orbitals or charges to order, or atoms to pair."], "structure": {"cell": {"a": 17.988, "b": 4.043, "c": 8.235, "beta": 103.88}, "sites": [["Sn", "4i", 0.1679, 0, 0.5979], ["Sn", "4i", 0.1731, 0, 0.0704], ["Sn", "4i", 0.4941, 0, 0.2528], ["P", "4i", 0.334, 0, 0.1665], ["Se", "2a", 0, 0, 0], ["Se", "4i", 0.3322, 0, 0.6674], ["S", "2c", 0, 0, 0.5]], "relaxed_in": "r²SCAN+rVV10", "starting_structure": "a calculated one from the Alexandria database"}, "values": {"band_gap_eV": 0.0, "band_gap_with_spin_orbit_eV": 0.0}, "ground_state": {"method": "r²SCAN+rVV10", "program": "dft", "energy_above_hull_meV_per_atom": 76, "band_gap_eV": 0.0, "band_gap_with_spin_orbit_eV": 0.0, "magnetic_order": "none"}, "notes_on_the_results": {"notes": ["When HSE06 is made self-consistent with spin–orbit coupling, there is still no gap."]}, "run_times": {"this_property": ["HSE06 single point with band energies (12 atoms, 80 k-points, bands at 13 k-points): 56 s on 16 vCPUs (AMD EPYC).", "r²SCAN+SOC single point with band energies (12 atoms, 96 k-points, with a search for the band edges over many further k-points): 46 s on 16 vCPUs (AMD EPYC).", "HSE06+SOC single point with band energies (12 atoms, 80 k-points, bands at 5 k-points): 3.9 min on 32 vCPUs (AMD EPYC).", "r²SCAN single point (12 atoms, 36 k-points): 8 s on 4 vCPUs (AMD EPYC).", "r²SCAN single point (12 atoms, 288 k-points): 12 s on 16 vCPUs (AMD EPYC).", "r²SCAN single point with band energies (12 atoms, 160 k-points, bands at 225 k-points): 15 s on 16 vCPUs (AMD EPYC).", "Together these used 2.7 vCPU-hours."]}}